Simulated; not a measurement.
{"formula": "Ca2PtIn3", "space_group": "P6_3/mmc", "property": "Bader charges", "method": {"name": "r²SCAN, with Bader's analysis of the density", "program": "our DFT code", "known_error": "In our tests on over 100 crystals, our DFT code's and VASP's mean charges of an element differed by 0.01 e in the median, and by about 0.3 e at most, in perchlorates, where our DFT code's match a calculation with all the electrons."}, "notes": ["A Bader charge is not an oxidation state: in a salt it's usually smaller, and in an alloy it also counts how the atoms share the space.", "Our own script averages the atoms' charges, and gives any maximum of the density on a bond between two like atoms of a non-metal or metalloid to those atoms.", "Electrons between the atoms, as in an electride, count as an atom's unless the density has a maximum there.", "The values leave out spin–orbit coupling."], "structure": {"cell": {"a": 5.964, "c": 9.144}, "sites": [["Ca", "4f", "1/3", "2/3", 0.0559], ["Pt", "2a", 0, 0, 0], ["In", "6h", 0.8344, 0.6688, 0.25]], "relaxed_in": "r²SCAN", "starting_structure": "a calculated one from the Alexandria database"}, "values": {"mean_charges_e": {"Ca": 1.34, "Pt": -1.58, "In": -0.37}, "mean_basin_volumes_Å3": {"Ca": 15.1, "Pt": 30.4, "In": 26.7}}, "ground_state": {"method": "r²SCAN", "program": "our DFT code", "energy_above_hull_meV_per_atom": 79, "magnetic_order": "none"}, "run_times": {"this_property": ["Our DFT code, r²SCAN single point with Bader charges (12 atoms, 486 k-points): 32 s on 4 vCPUs (AMD EPYC)."]}}